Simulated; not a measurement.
{"formula": "Pt2Ge", "space_group": "I4/mmm", "property": "orbital make-up of the electronic states", "method": {"name": "r²SCAN, with Löwdin's projections of the states", "program": "our DFT code", "known_error": "In our tests on 61 crystals, our DFT code and VASP agreed within 0.05 eV on a centre and 1 point on a share nine times in ten, but another choice of orbitals often changes a share by 10 to 60% of itself, and typically moves a centre by 0.1 eV, or by 0.3 for an early metal's d and 0.7 for a metal's p."}, "notes": ["Our DFT code projects the states on free atoms' orbitals, made orthogonal by Löwdin's method, and our own script averages over energy, so counts and shares are approximate.", "A shell's centre is the mean energy of the middle 80% of its filled states, over all its element's atoms, and its marks are the means around their 10% and 90% points. Its count includes its share of the bonds, so a formally empty shell has one too.", "Energies are from the Fermi level, and states are counted down to −12 eV, or −17 for Ge 4s and Ge 4p. A shell may have gaps between its marks, so its centre is a mean and needn't be a level. Weight in a distant band can pull a mark far out, and the centre too.", "Densities of states are of both spins, and are converged to about 5%, except beside narrow peaks and in dips. Those at the Fermi level are averaged over about 0.1 eV, so beside a steep edge they take in its tail.", "The rest of the states lies in shells that aren't named, such as most elements' outer s, or in no orbital, as between the atoms. Most metals' empty p shells aren't projected on, so their neighbours' counts and shares take in part of that weight.", "These states are calculated without spin–orbit coupling, which would split Pt 5d."], "structure": {"cell": {"a": 3.971, "c": 6.32}, "sites": [["Pt", "4d", 0, 0.5, 0.25], ["Ge", "2a", 0, 0, 0]], "relaxed_in": "r²SCAN", "starting_structure": "a calculated one from the Alexandria database"}, "values": {"filled_shells": {"Pt 5d": {"electrons_per_atom": 9.0, "centre_eV": -3.75, "lower_mark_eV": -6.2, "upper_mark_eV": -1.8}, "Ge 4s": {"electrons_per_atom": 1.4, "centre_eV": -10.18, "lower_mark_eV": -11.7, "upper_mark_eV": -2.9}, "Ge 4p": {"electrons_per_atom": 2.8, "centre_eV": -5.19, "lower_mark_eV": -7.2, "upper_mark_eV": -1.4}}, "states_at_the_fermi_level_per_eV_per_atom": 0.25, "mean_states_per_eV_per_atom_in_ranges_from_the_fermi_level": {"−1.5 to 0 eV": 0.38, "−0.3 to 0 eV": 0.27, "0 to 0.3 eV": 0.23, "0 to 1.5 eV": 0.37}, "shares_at_the_fermi_level_percent": {"Pt 5d": 50, "Ge 4p": 28, "Ge 4s": 7, "the rest": 15}, "states_at_the_fermi_level_per_eV_per_atom_of_its_element": {"Pt 5d": 0.19, "Ge 4s": 0.052, "Ge 4p": 0.21}}, "ground_state": {"method": "r²SCAN", "program": "our DFT code", "energy_above_hull_meV_per_atom": 0, "magnetic_order": "none"}, "notes_on_the_results": {"notes": ["Within 1.5 eV of the Fermi level the density of states, per eV and atom and averaged over about 0.1 eV, is highest (0.70) at +1.10 eV. Within 1.5 eV of the Fermi level it is lowest (0.23) at +0.30 eV."]}, "run_times": {"this_property": ["Our DFT code, r²SCAN single point with density of states (3 atoms, 11×11×11 k-mesh, 21×21×21 k-mesh for the density of states): 20 s on 4 vCPUs (AMD EPYC)."]}}